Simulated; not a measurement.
{"material": "amorphous Zr₇₀Cu₃₀", "nominal_atomic_percent": {"Cu": 30.0, "Zr": 70.0}, "how_its_cells_were_made": "The learned potential PET-MAD-S 1.6 cooled 6 melts of about 100 atoms (starting temperature 1800 to 2000 K) at 14 to 16 K/ps, with its pressure corrected to DFT's, to 45% of their starting temperature, and then to 300 K in a few ps. VASP, in r²SCAN at one k-point, without spin, then relaxed each glass's atoms and volume at 0 K. So fast a quench leaves more disorder than a real glass has, and the composition may really crystallise or unmix.", "cell": "Number 2 of 6. One cell's values scatter about the glass's.", "atoms_in_the_cell": {"Cu": 30, "Zr": 70}, "structure": {"method": "A learned potential's quench, relaxed in r²SCAN by VASP.", "cubic_cell_side_angstrom": 12.541, "positions_angstrom": {"Cu": [[1.23, 7.65, 10.55], [0.95, 11.01, 1.69], [3.13, 3.91, 2.26], [0.19, 6.04, 4.01], [8.85, 5.92, 9.9], [4.58, 10.02, 11.8], [5.34, 2.9, 10.85], [9.38, 3.43, 9.81], [5.68, 3.59, 2.35], [3.23, 9.78, 7.01], [6.34, 8.51, 3.99], [10.71, 2.45, 6.19], [10.93, 7.23, 4.91], [5.64, 12.34, 0.25], [9.23, 6.46, 12.34], [8.01, 9.31, 9.04], [10.12, 0.63, 8.59], [4.68, 7.74, 1.06], [9.17, 2.31, 12.53], [1.45, 4.75, 9.43], [11.75, 0.93, 4.41], [3.83, 7.59, 10.9], [5.07, 11.36, 7.55], [3.6, 0.34, 4.2], [6.63, 2.23, 0.42], [1.04, 10.72, 7.25], [10.66, 1.63, 10.76], [9.99, 10.52, 8.09], [1.69, 1.22, 5.29], [7.08, 4.13, 8.99]], "Zr": [[7.98, 6.56, 5.18], [2.51, 7.06, 8.26], [11.58, 0.23, 0.21], [11.3, 9.88, 5.53], [9.45, 12.15, 6.04], [5.18, 5.91, 3.67], [0.48, 3.38, 4.71], [3.9, 2.9, 4.63], [8.36, 3.91, 1.98], [0.79, 2.48, 11.93], [10.88, 11.49, 2.9], [8.4, 12.48, 0.96], [2.29, 6.47, 2.29], [11.59, 5.97, 9.6], [10.85, 4.3, 12.0], [5.82, 0.99, 2.79], [9.92, 7.73, 7.41], [6.54, 7.51, 11.39], [7.64, 1.32, 10.59], [6.3, 9.82, 1.62], [10.49, 6.31, 2.14], [2.25, 5.36, 11.84], [12.23, 7.02, 0.09], [7.42, 6.84, 1.77], [5.2, 9.17, 9.0], [4.99, 5.22, 0.39], [1.28, 8.35, 5.82], [4.78, 12.37, 10.26], [12.35, 9.95, 11.85], [11.95, 2.92, 8.75], [0.25, 12.46, 9.82], [8.3, 2.2, 7.36], [1.44, 11.15, 4.5], [0.49, 4.37, 1.75], [6.25, 0.73, 5.73], [9.87, 11.39, 10.73], [12.4, 5.65, 6.86], [2.92, 0.23, 7.45], [12.28, 0.36, 6.9], [3.39, 8.79, 3.35], [9.45, 4.76, 7.47], [7.73, 11.35, 3.74], [2.23, 12.24, 12.04], [1.51, 1.21, 2.37], [3.87, 2.14, 0.39], [2.61, 5.67, 5.39], [2.46, 10.07, 9.69], [9.21, 8.81, 3.56], [4.78, 7.71, 6.21], [7.24, 10.6, 11.24], [7.37, 9.53, 6.38], [3.64, 11.34, 1.9], [4.63, 5.2, 9.66], [7.45, 12.02, 8.4], [7.5, 4.49, 11.61], [12.25, 9.04, 8.75], [5.31, 4.77, 6.64], [7.17, 3.64, 4.79], [10.21, 4.47, 4.46], [9.88, 8.3, 10.61], [9.45, 9.4, 0.76], [4.82, 10.71, 4.89], [0.01, 8.76, 2.84], [2.33, 3.44, 7.29], [2.68, 2.2, 9.93], [8.83, 1.46, 3.75], [7.04, 6.89, 8.21], [11.13, 2.36, 2.06], [5.31, 2.14, 8.24], [2.37, 8.81, 0.31]]}}, "density": {"method": "The volume that VASP's r²SCAN gave after the learned potential's quench.", "known_error": "Against 31 measured amorphous metals it was 3% high on average, and its root-mean-square error in a change was 9%.", "g_per_cm3": 6.98}, "resistivity": {"method": "Calculated by the Kubo–Greenwood formula, in r²SCAN without spin, by our plane-wave PAW DFT code, at 500 eV on a shifted 3×3×3 mesh. The formula's delta function is broadened to a half-width of 0.1 eV at 1/e of its height. The conductivity is averaged over the axes. The structure is VASP's relaxed one, with no thermal motion, so the temperature enters only by the Fermi function. Spin–orbit coupling, localisation beyond the cell, and a real sample's impurities, voids and surfaces are left out.", "known_error": "It narrowly missed our bar on 93 measured amorphous metals with under 40% of Mn, Fe and Co. It was about 10% low on average, and the root-mean-square error of the logarithm was 26% (32% among films), against 53% for one constant. By a split made afterwards, the 71 that are based on transition metals give 21% against 28%, with 83% of clearly different pairs in the right order, where our bar is 85%. All ten that measure over 300 µΩ cm came out at 0.4 to 0.7 of that. Only one of the 93 held nitrogen, and none was a boride or phosphide of an early transition metal.", "cautions": ["Some of these results are doubtful; see the notes after them."], "at_300_k_microohm_cm": 161.0, "at_other_broadenings_microohm_cm": {"0.05 eV": 166.0, "0.2 eV": 158.0, "0.4 eV": 150.0}, "notes_on_the_results": {"cautions": ["In this cell, the program found no broadening at which the conductivity is level at 300 K.", "Among the checked alloys that were calculated at 100 to 200 µΩ cm, one constant did as well as this method (22%), so a small difference from another such alloy may not be real."]}}, "density_of_states": {"method": "Our sums over the same levels, in r²SCAN without spin, by our plane-wave PAW DFT code, each broadened by exp(−x²/s²) with s = 0.15 eV, and counting both spins.", "known_error": "It wasn't checked against measurements. A measured Sommerfeld coefficient is larger than the bare one, by the electrons' coupling to vibrations and spins.", "at_the_fermi_level_per_ev_and_atom": 0.98}, "run_times": ["r²SCAN ground state and Kubo–Greenwood sums in our DFT code (100 atoms): 371 s on 16 vCPUs (AMD EPYC)."]}